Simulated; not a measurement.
{"formula": "Ca3MgCu3", "space_group": "P2_1/m", "property": "orbital make-up of the electronic states", "method": {"name": "r²SCAN, with Löwdin's projections of the states", "program": "our DFT code", "known_error": "In our tests on 61 crystals, our DFT code and VASP agreed within 0.05 eV on a centre and 1 point on a share nine times in ten, but another choice of orbitals often changes a share by 10 to 60% of itself, and typically moves a centre by 0.1 eV, or by 0.3 for an early metal's d and 0.7 for a metal's p."}, "notes": ["Our DFT code projects the states on free atoms' orbitals, made orthogonal by Löwdin's method, and our own script averages over energy, so counts and shares are approximate.", "A shell's centre is the mean energy of the middle 80% of its filled states, over all its element's atoms, and its marks are the means around their 10% and 90% points. Its count includes its share of the bonds, so a formally empty shell has one too.", "Energies are from the Fermi level, and states are counted down to −12 eV. A shell may have gaps between its marks, so its centre is a mean and needn't be a level. Weight in a distant band can pull a mark far out, and the centre too.", "Densities of states are of both spins, and are converged to about 5%, except beside narrow peaks and in dips. Those at the Fermi level are averaged over about 0.1 eV, so beside a steep edge they take in its tail.", "The empty d shell of Ca is projected on for the shares, and not for the counts.", "The d shell of Ca is wide enough to take in part of the neighbours' states, so its weight at the Fermi level can be too high."], "caution": "Some of these results are doubtful; see the notes after them.", "values": {"filled_shells": {"Cu 3d": {"electrons_per_atom": 9.9, "centre_eV": -3.12, "lower_mark_eV": -3.7, "upper_mark_eV": -2.5}}, "states_at_the_fermi_level_per_eV_per_atom": 0.55, "mean_states_per_eV_per_atom_in_ranges_from_the_fermi_level": {"−1.5 to 0 eV": 0.42, "−0.3 to 0 eV": 0.51, "0 to 0.3 eV": 0.61, "0 to 1.5 eV": 0.73}, "shares_at_the_fermi_level_percent": {"Ca 3d": 39, "Cu 3d": 4, "the rest": 57}, "states_at_the_fermi_level_per_eV_per_atom_of_its_element": {"Ca 3d": 0.5, "Cu 3d": 0.058}}, "structure": {"cell": {"a": 8.889, "b": 4.202, "c": 10.052, "beta": 111.41}, "sites": [["Ca", "2e", 0.0331, 0.25, 0.2633], ["Ca", "2e", 0.6756, 0.25, 0.4166], ["Ca", "2e", 0.6901, 0.25, 0.8726], ["Mg", "2e", 0.2759, 0.25, 0.8362], ["Cu", "2e", 0.051, 0.25, 0.9715], ["Cu", "2e", 0.0543, 0.25, 0.5612], ["Cu", "2e", 0.5278, 0.25, 0.0768]], "relaxed_in": "r²SCAN", "starting_structure": "a calculated one from the Alexandria database"}, "ground_state": {"method": "r²SCAN", "program": "our DFT code", "energy_above_hull_meV_per_atom": 23, "magnetic_order": "none"}, "notes_on_the_results": {"notes": ["Within 1.5 eV of the Fermi level the density of states, per eV and atom and averaged over about 0.1 eV, is highest (0.93) at +1.15 eV. Within 1.5 eV of the Fermi level it is lowest (0.30) at −0.95 eV.", "The rest of the states lies in shells that aren't named, such as most elements' outer s, or in no orbital, as between the atoms. At the Fermi level it is so large that the named shells are a poor description. Most metals' empty p shells aren't projected on, so their neighbours' counts and shares take in part of that weight."]}, "run_times": {"this_property": ["Our DFT code, r²SCAN single point with density of states, 2 runs (14 atoms, 180 k-points, 896-point k-mesh for the density of states): 44 s to 2.8 min each on 16 vCPUs.", "Of these, the runs added for the analysis of the shells (methods run: r²SCAN) used 12 vCPU-minutes.", "Of these, the runs added for the analysis of the Fermi level (methods run: r²SCAN) used 45 vCPU-minutes.", "A calculation may also rest on runs that weren't added for it."]}}